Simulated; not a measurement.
{"formula": "Y6Pd5Cu", "space_group": "Cmmm", "property": "Bader charges", "method": {"name": "r²SCAN, with Bader's analysis of the density", "program": "our DFT code", "known_error": "In our tests on over 100 crystals, our DFT code's and VASP's mean charges of an element differed by 0.01 e in the median, and by about 0.3 e at most, in perchlorates, where our DFT code's match a calculation with all the electrons."}, "notes": ["Sites are numbered by element in the order of the structure's list, and are given only where an element's atoms differ by 0.05 e or more.", "A Bader charge is not an oxidation state: in a salt it's usually smaller, and in an alloy it also counts how the atoms share the space.", "Our own script averages the atoms' charges, and gives any maximum of the density on a bond between two like atoms of a non-metal or metalloid to those atoms.", "Electrons between the atoms, as in an electride, count as an atom's unless the density has a maximum there."], "values": {"mean_charges_e": {"Y": 1.63, "Pd": -1.7, "Cu": -1.28}, "charges_of_unlike_sites_e": {"Pd1": -1.75, "Pd2": -1.63, "Pd3": -1.74}, "mean_basin_volumes_Å3": {"Y": 15.7, "Pd": 27.6, "Cu": 23.5}}, "structure": {"cell": {"a": 4.938, "b": 14.831, "c": 6.989}, "sites": [["Y", "4k", 0, 0, 0.2502], ["Y", "8n", 0, 0.3339, 0.2503], ["Pd", "2b", 0.5, 0, 0], ["Pd", "4i", 0, 0.1687, 0], ["Pd", "4j", 0, 0.1656, 0.5], ["Cu", "2c", 0.5, 0, 0.5]], "relaxed_in": "r²SCAN", "starting_structure": "a calculated one from the Alexandria database"}, "ground_state": {"method": "r²SCAN", "program": "our DFT code", "energy_above_hull_meV_per_atom": 36, "magnetic_order": "none"}, "run_times": {"this_property": ["Our DFT code, r²SCAN single point with Bader charges (12 atoms, 360 k-points): 19 s on 16 vCPUs (AMD EPYC)."]}}